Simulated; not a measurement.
{"formula": "HgCdBr4", "space_group": "P-4m2", "property": "refractive index and optical absorption", "method": {"name": "r²SCAN+rVV10 by independent particles, moved to HSE06's gap, without excitons, local fields, phonons or spin–orbit coupling", "program": "dft", "known_error": "In our tests on 54 crystals with direct gaps over 1.2 eV, it missed the refractive index measured below the gap by 3% on average, while Abbe numbers were about a quarter too high, and absorption near the edge was often only half the measured."}, "notes": ["Local fields would lower the index and the absorption most for light polarised perpendicular to its layers. In our tests on four layered semiconductors, that index less the one within the layers was 0.2 to 0.6 too high, so a large birefringence may be half the real one, and a small one many times too small or of the wrong sign. If p, d or f levels of Hg form a band edge, spin–orbit coupling mixes them, which can shrink the spread between polarisations.", "The onsets share the error of HSE06's gap. In our tests on 31 oxides and halides of Zn, Cd, Ga, In, Ge, Sn or Sb, HSE06's gap was nearly always narrower than the measured one, by 0.55 eV on average.", "The remaining notes are on the crystal's structure and ground state.", "The gap of a halide in r²SCAN+rVV10 is typically 25 to 35% too narrow, by our tests.", "With spin–orbit coupling a gap in r²SCAN+rVV10 is usually too narrow, so it needn't be nearer the real one than the gap without."], "caution": "Some of these results are doubtful; see the notes after them.", "values": {"refractive_index_at_long_wavelengths": 2.0, "electronic_permittivity": 4.02, "refractive_index_at_589_nm": 2.1, "refractive_index_at_589_nm_by_polarisation": {"across c": 2.09, "along c": 2.12}, "birefringence_at_long_wavelengths": 0.029, "birefringence_at_589_nm": 0.024, "abbe_number": 12, "onset_of_direct_absorption_at_1_per_μm_eV": 2.88, "onset_above_band_gap_eV": 0.03, "onset_of_direct_absorption_at_10_per_μm_eV": 3.61, "direct_absorption_at_589_nm_per_μm": 0, "efficiency_of_an_ideal_solar_cell_0.5_μm_thick_by_direct_absorption_percent": 5.8}, "structure": {"cell": {"a": 4.162, "c": 11.249}, "sites": [["Hg", "1a", 0, 0, 0], ["Cd", "1c", 0.5, 0.5, 0.5], ["Br", "2g", 0, 0.5, 0.1449], ["Br", "2g", 0, 0.5, 0.6406]], "relaxed_in": "r²SCAN+rVV10", "starting_structure": "a calculated one from the Open Quantum Materials Database"}, "ground_state": {"method": "r²SCAN+rVV10", "program": "dft", "energy_above_hull_meV_per_atom": 66, "magnetic_order": "none"}, "notes_on_the_results": {"notes": ["Every transition is moved up by 0.75 eV, which makes the least direct gap 2.86 eV, as in HSE06. That is also its band gap.", "The transition across r²SCAN+rVV10's least direct gap, at Γ, is allowed: its Kane energy 2|p|²/m is 3.07 eV, as a mean over polarisations (4.6 across c and 0.00 along c). That is summed over the 2 transitions within about 0.03 eV of the lowest.", "Some polarisation reaches 1 per μm at 2.87 eV, and at 3.19 eV all of them do, a spread of 0.32 eV. By axis, it is first reached at 2.87 eV across c and 3.19 eV along c.", "Up to 10 eV, the mean ε₂, smoothed by 0.1 eV, has peaks of 3.6 at 4.6 eV, 3.3 at 6.2 eV and 5.4 at 8.5 eV.", "Sunlight (AM1.5G) offers 2.7 mA/cm² above the band gap of 2.86 eV, of which a film 500 nm thick on a mirror, with no reflection at its front, absorbs 2.5. With only the radiative loss of a perfect absorber with that gap, a film's efficiency would be 5.8%.", "Spin–orbit coupling, which is left out, narrows the least direct gap by 0.16 eV, and may move the onsets by as much. The Abbe number would be lower, with the edge so near to blue light."]}, "run_times": {"this_property": ["HSE06 single point with band energies (6 atoms, 50 k-points, bands at 3 k-points): 14 s on 16 vCPUs (Intel Xeon).", "r²SCAN+rVV10 single point with independent-particle optics (6 atoms, 100 k-points, 50-point k-mesh for the optics, 69 bands, k·p interpolation between the k-points): 31 s on 4 vCPUs (Intel Xeon).", "r²SCAN+rVV10 single point with independent-particle optics (6 atoms, 100 k-points, 1 k-point for the optics, 13 empty bands): 18 s on 4 vCPUs (Intel Xeon).", "Together these used 7.0 vCPU-minutes."]}}